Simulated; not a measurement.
{"property": "adsorption energy", "adsorbate": "CHF3", "adsorbate_name": "trifluoromethane", "adsorbate_formula": "CHF3", "surface": "a free monolayer of WSe₂", "series": ["Adsorption of the fluoromethanes on a free monolayer of WSe₂, changing the number of F", "Adsorption of compounds of C on a free monolayer of WSe₂, changing the ligands", "Adsorption of CHF3 on layered materials, changing the material"], "definition": "The energy of the slab with one adsorbate, less those of the relaxed clean slab and the free adsorbate, so that a negative one means binding. It has no zero-point, thermal or spin–orbit term.", "method": "Plane-wave PAW DFT, with a dipole correction and Gaussian smearing of 0.01 eV, extrapolated to none. r²SCAN+rVV10 relaxed the slabs at a cutoff of 570 eV with a shifted 2×2 mesh. rev-vdW-DF2, RPBE-D3, HSE06-D3 and ωB97M-V are self-consistent single points on those structures, at 510 eV (570 for ωB97M-V). D3 is the dftd3 library's, with zero damping for RPBE and Becke–Johnson damping for HSE06. The free adsorbate is in a box, at Γ. The DFT code's cutoffs are the middle of a smooth edge, and its single points have its search for lower electronic states. The slab's runs have no spin, and that with the adsorbate was tested for a magnetic state.", "slab": "The sheet has the bulk crystal's lattice, and one atom is held so that it can't drift. Its cell has 32 Se and 16 W, and one adsorbate on one side, which is 0.66 per nm².", "search": "The learned potential PET-MAD with D3 and another learned potential proposed poses from 208 starts and 48 further moves. DFT took a few steps in 10 trials, and went on to relax 4. The search was for the whole molecule, and didn't look for its reactions, whose products may lie much lower. Starts were put in contact, so a barrier may lie between the gas and a structure here.", "known_errors": "Against 9 measured energies of hydrocarbons, N₂ and CO on graphite or graphene, r²SCAN+rVV10 passed our check. It missed them by 0.01 eV on average (3% of their mean), and changes between like cases by 0.02 eV (7%). The other methods' errors in the energies were 6% in rev-vdW-DF2 and 6% in RPBE-D3. None of those adsorbates had F, so this case counts as unchecked. In 76 adsorptions of molecules on silicon and, less often, its oxide and nitride, mostly weak ones, the mean differences from our values corrected to CCSD(T) were 8% (0.05 eV) for r²SCAN+rVV10, 10% for rev-vdW-DF2, 12% for ωB97M-V, 15% for RPBE-D3 and 17% for HSE06-D3. In 70 random cases, two searches that were at least as thorough as this one differed by over 0.05 eV in five (by up to 1.2 eV, or about 50%), and in a sixth only one of them found a minimum with the molecule whole. So a lower structure is missed in a few per cent or more. In 25 cases, 1.3 to 2 times the area moved the energy by 0.02 eV on average (1%), and 0.19 at most. In 27 cases on nine crystalline faces, a slab half as thick again moved it by 0.01 eV on average (1%) and 0.08 at most, but on rutile TiO₂(110) the thickness moved it by up to 0.3 eV (12%).", "adsorption_energy_eV": {"r²SCAN+rVV10": -0.19, "rev-vdW-DF2": -0.15, "RPBE-D3": -0.17, "HSE06-D3": -0.21, "ωB97M-V": -0.2}, "agreement": "The 5 functionals agree on the sign. They span 0.06 eV, or 32% of r²SCAN+rVV10's value.", "in_r²SCAN+rVV10": {"geometry": {"about": "A bond here is a distance within 0.4 Å of the sum of two covalent radii, or 0.3 Å with H.", "binding": "No atom of it is within bonding distance of the surface, and it has no ordinary hydrogen bond.", "pair_that_comes_nearest_to_a_bond_ang": {"adsorbate F to surface Se": 3.46}, "height_of_its_lowest_F_over_the_outermost_Se_ang": 3.1, "its_most_changed_bonds_free_and_adsorbed_ang": {"C–F": [[1.338, 1.34], [1.338, 1.34], [1.339, 1.337]], "C–H": [[1.091, 1.092]]}, "largest_move_in_the_slab_but_for_H_ang": {"Se": 0.01}, "shortest_distance_to_its_periodic_images_ang": 11.03}, "parts_of_the_energy_eV": {"straining_the_slab": 0.0, "straining_the_adsorbate": 0.0, "joining_the_two_in_those_shapes": -0.19}, "rVV10's_term_within_the_whole_eV": -0.14, "bader_charges_e": {"net_on_the_adsorbate's_atoms": -0.02}, "dipole_of_the_free_adsorbate_debye": 1.56, "shift_of_the_vacuum_level_on_adsorption_eV": 0.19, "vibrations": {"about": "Harmonic and unscaled. The slab is fixed. Modes against the surface are rough, and those under 100 cm⁻¹ aren't listed.", "free_per_cm": [3102, 1376, 1375, 1133, 1128, 1125, 696, 503, 503], "adsorbed_per_cm": [3093, 1372, 1369, 1133, 1119, 1111, 694, 503, 501], "change_of_zero_point_energy_on_adsorption_eV": 0.01}, "structure": {"about": "In Å, from the slab's nearest atom, with z along the outward normal.", "cell_ang": [[13.2, 0.0, 0.0], [-6.6, 11.431, 0.0], [0.0, 0.0, 20.0]], "adsorbate": ["C -0.08 1.93 3.36", "H 0.71 1.48 2.75", "F -1.26 1.35 3.10", "F -0.18 3.24 3.11", "F 0.19 1.77 4.66"], "nearest_atoms_of_the_slab": ["Se 0.00 0.00 0.00", "Se 1.65 2.86 0.00", "Se -1.65 2.86 0.00", "Se -3.30 0.00 0.01", "Se 0.00 5.71 0.01", "Se 3.30 0.00 0.00", "W 1.65 0.95 -1.66", "W -1.65 0.95 -1.66", "W 0.00 3.81 -1.66", "Se -4.95 2.86 0.00"]}}, "orbital_levels_from_the_vacuum_eV": {"about": "A thin slab's edges differ from a thick crystal's, and may be those of either face. An empty level within 1.2 eV of the vacuum is left out.", "r²SCAN+rVV10": {"clean_slab_over_the_whole_zone": {"highest_filled": -5.35, "lowest_empty": -3.65}, "free_adsorbate": {"highest_filled": -9.95}, "clean_slab_on_the_mesh": {"highest_filled": -5.4, "lowest_empty": -3.58}, "with_the_adsorbate_on_the_mesh": {"highest_filled": -5.59, "lowest_empty": -3.77, "shares_of_those_on_the_adsorbate": [0.0, 0.0]}}, "HSE06": {"clean_slab_over_the_whole_zone": {"highest_filled": -5.48, "lowest_empty": -3.44}, "free_adsorbate": {"highest_filled": -11.04}, "clean_slab_on_the_mesh": {"highest_filled": -5.54, "lowest_empty": -3.36}, "with_the_adsorbate_on_the_mesh": {"highest_filled": -5.74, "lowest_empty": -3.56, "shares_of_those_on_the_adsorbate": [0.0, 0.0]}}}, "runs_below": "They are those on the slab with its adsorbate, and any that ran out of memory. The references' had like inputs, and are left out with their warnings. The first steps were stopped after six on purpose, which the DFT code can call a failure.", "run_times": ["relaxations with a learned potential, and not DFT (53 atoms): 21 s on one shared H100.", "search for poses with the learned potential PET-MAD-S 1.6.0 and D3 (53 atoms): 543 s on 16 vCPUs (Intel Xeon).", "r²SCAN+rVV10 first steps from several poses in the DFT code, 3 runs (53 atoms): 332 to 1,104 s each on 8 vCPUs (AMD EPYC, Intel Xeon).", "r²SCAN+rVV10 relaxation, 4 runs (53 atoms): 72 to 264 s each on 8 vCPUs (AMD EPYC, Intel Xeon).", "r²SCAN+rVV10 forces at displaced structures, for vibrations, in the DFT code (53 atoms): 3,684 s on 8 vCPUs (Intel Xeon).", "r²SCAN+rVV10 single point, 2 runs (53 atoms): 779 to 977 s each on 8 vCPUs (AMD EPYC).", "rev-vdW-DF2 and RPBE single points (53 atoms): 69 s on 8 vCPUs (AMD EPYC).", "run in the DFT code that needed more memory, 2 runs: 832 to 1,210 s each on 8 vCPUs (AMD EPYC).", "HSE06 single point (53 atoms): 933 s on 16 vCPUs (Intel Xeon).", "ωB97M-V single point (53 atoms): 2,362 s on 16 vCPUs (AMD EPYC)."]}